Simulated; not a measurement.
{"step": "CH3CH2OH* → CH3CHOH* + H*", "covered_by": "N(CH3)2*, 5 in the cell, or 4.5 a nm²", "face": "Mo(110)", "about": "Part of a network of reactions for the thermal atomic layer deposition of Mo on itself. The slab was cut from the crystal at rev-vdW-DF2's lattice (a = 3.149 Å), and is 6.7 Å thick, with its lowest 50% of atoms held. In rev-vdW-DF2's tests of this slab with Cl, CO and an adatom, a finer k-mesh than the energies' moved an energy of adsorption by up to 0.03 eV (1.5%), a wider cell (where the site was the same) by 0.02 eV (0.8%), and more held layers by 0.02 eV (0.9%), where the percentages are of those energies' mean size. ", "method": "Plane-wave PAW DFT in our DFT code. rev-vdW-DF2 made the structures and vibrations, from starts that learned potentials proposed, and r²SCAN+rVV10, optB88-vdW and RPBE are single points on those structures. optB88-vdW is close kin to rev-vdW-DF2, so their agreement shows little. RPBE has no dispersion, so it binds large fragments too weakly, to the slab and to each other. A star marks what is adsorbed. Energies are electronic, with no zero-point energy unless they say so. PET-MAD ran with D3 dispersion. The slab is Mo64, with its lowest 32 atoms held, in a cell of 1.12 nm² by 25 Å, with a dipole correction. Its k-mesh is 2×2 shifted for structures and 3×3 for energies, which are extrapolated from a Gaussian smearing of 0.2 eV. Each energy had a search for lower electronic states. rev-vdW-DF2's also tested for a magnet, and the other methods have spin only where it found one. In a bond or a structure the slab's atoms are marked (s) and the layer's (l), and z is from the slab's highest atom under the layer alone. Atoms count as bonded within 1.22 times the sum of their covalent radii plus 0.1 Å, and hollows of different stacking aren't told apart. Wavenumbers are with the slab held still, so by the reduced mass the stretch of a bond to one of its atoms is too low, by up to about half where that atom is much the lighter. The layer is held still too, so the stretch of a heavy atom's bond to one of its light atoms can be several times too low. The layer's copies are spectators, and whatever the equation names is added to them. Every structure has that same count, which stay whole on the slab but are arranged anew, and its energy is taken against the layer alone, as its own search arranged it, which needn't be the lowest way. What is added can squeeze the spectators into the rest of a small cell, which can cost more than on a wide face at this coverage. Only a metal atom that is added, bare or in a complex, may bond to spectators, and not if one of its ligands is their like. Any other bond to one counts as another species, and so as another step. Whether such a layer would form, or last at a process's temperature, isn't tested here. Each reactant and product is at its lowest found, in a cell of its own with the whole layer.", "the_layer_alone_in_rev-vdW-DF2": {"copies_by_their_bonds": {"N to 2 Mo": 3, "H to 1 Mo; N to 2 Mo": 2}}, "search": "The learned potential PET-MAD began 18 scans and 40 guesses with the bonds half made, tried tops in 64 further arrangements of the spectators, and refined the lowest. DFT tried 3 of its lowest paths, and a lower one may exist. Moves between sites, of the spectators too, are taken to be faster than the step.", "known_errors": ["Against 15 barriers of small molecules on Ru, Rh, Ir and NiAl, derived from measurements (three are those of functionals that match molecular beams, one of them RPBE), the mean absolute error was 0.41 eV (46% of the mean size) in rev-vdW-DF2, 0.50 (55%) in r²SCAN+rVV10, 0.35 (39%) in optB88-vdW and 0.16 (18%) in RPBE. On average rev-vdW-DF2 put the 7 from the gas 0.56 eV (77%) too low, the 5 splittings on the surface 0.29 eV (31%) too low and the 3 recombinations 0.28 eV (22%) too high. In rev-vdW-DF2, 29 differences between them of over 0.2 eV (0.87 on average) were 58% off, and 86% had the right sign. So rev-vdW-DF2 missed our pass mark (0.2 eV and 25%, with differences under 50% off and 85% right in sign). RPBE met it. Trends between faces are barely tested. No measured case had a halogen, a precursor or a large ligand, or was on Mo or a silicide.", "That check is of clean faces. Among spectators only two values were checked, water's binding among O on Ru and CO's barrier to burning among O on Rh (with 0.44 of a layer, against the measured 0.5), and the mean absolute error was 0.18 eV (20% of the mean size) in rev-vdW-DF2, 0.33 (37%) in r²SCAN+rVV10, 0.18 (21%) in optB88-vdW and 0.27 (30%) in RPBE. These are too few for a pass.", "A lower arrangement may exist. A fragment that is no step's reactant has seldom had such a start.", "Of 161 random states and tops on covered faces, a search twice as long from another seed found one lower by over 0.1 eV for 29 (18%), by 1.12 eV at most, and only a higher one for 25. It found one for 1 of the 2 that had none.", "In 14 random cases with no spin in the narrower cells, VASP's r²SCAN+rVV10 gave the saddles' heights over their two ends within 0.008 eV of this program's on average (1.0% of their mean size), and 0.04 eV at worst."], "outcome": "The top is a saddle that was converged on DFT's forces, with a negative curvature along its mode. DFT relaxations from its two sides gave the structures before and after it. Those could stop at 0.05 eV/Å, so either may be a shelf and no true minimum.", "top_above_the_reactants_eV": {"covered": {"rev-vdW-DF2": 0.78, "r²SCAN+rVV10": 0.76, "optB88-vdW": 0.88, "RPBE": 1.26, "range": "0.50 eV, 54% of their mean size (0.12 eV without RPBE)"}, "clean": {"rev-vdW-DF2": 0.66, "r²SCAN+rVV10": 0.69, "optB88-vdW": 0.74, "RPBE": 0.78}}, "top_above_the_free_molecule_eV": {"covered": {"rev-vdW-DF2": 0.46, "r²SCAN+rVV10": 0.39, "optB88-vdW": 0.42, "RPBE": 1.78, "range": "1.39 eV, 182% of their mean size (0.07 eV without RPBE)", "signs": "agree"}, "clean": {"rev-vdW-DF2": -0.27, "r²SCAN+rVV10": -0.38, "optB88-vdW": -0.22, "RPBE": 0.65}}, "top_above_the_products_eV": {"covered": {"rev-vdW-DF2": 1.0, "r²SCAN+rVV10": 1.19, "optB88-vdW": 1.0, "RPBE": 0.61, "range": "0.58 eV, 61% of their mean size (0.19 eV without RPBE)"}, "clean": {"rev-vdW-DF2": 1.12, "r²SCAN+rVV10": 1.24, "optB88-vdW": 1.12, "RPBE": 1.01}}, "reaction_energy_eV": {"covered": {"rev-vdW-DF2": -0.22, "r²SCAN+rVV10": -0.43, "optB88-vdW": -0.12, "RPBE": 0.65, "range": "1.08 eV, 304% of their mean size (0.31 eV without RPBE)", "signs": "differ, but only by RPBE's"}, "clean": {"rev-vdW-DF2": -0.47, "r²SCAN+rVV10": -0.54, "optB88-vdW": -0.39, "RPBE": -0.23}}, "rise_of_the_top_from_the_clean_face_eV": {"rev-vdW-DF2": 0.72, "r²SCAN+rVV10": 0.78, "optB88-vdW": 0.64, "RPBE": 1.14, "range": "0.50 eV, 61% of their mean size (0.14 eV without RPBE)", "signs": "agree"}, "rates": {"about": "By transition-state theory, at kT/h over the highest in free energy of the top and the two sides, with no tunnelling, diffusion or count of equivalent paths. Where two fragments meet, a constant is per site, and is to be multiplied by both coverages. The adsorbate's atoms vibrate harmonically on a rigid slab, with imaginary modes and those under 50 cm⁻¹ raised to that, which understates the entropy of what is loosely bound. They leave out the layer's own vibrations and the entropy of its arrangements.", "°C": [200, 300, 400], "forward": {"rev-vdW-DF2_zero_point_change_to_the_top_eV": -0.22, "rev-vdW-DF2_prefactor_over_the_top_at_300_°C_per_s": "1.1e+11", "log10_rate_constant_per_s": {"rev-vdW-DF2": [5.1, 6.2, 6.9], "r²SCAN+rVV10": [5.3, 6.3, 7.1], "optB88-vdW": [4.0, 5.2, 6.1], "RPBE": [0.0, 1.9, 3.3], "range": [5.3, 4.4, 3.8], "range_without_RPBE": [1.3, 1.1, 1.0]}}, "backward": {"rev-vdW-DF2_zero_point_change_to_the_top_eV": -0.11, "rev-vdW-DF2_prefactor_over_the_top_at_300_°C_per_s": "1.7e+13", "log10_rate_constant_per_s": {"rev-vdW-DF2": [3.7, 5.4, 6.6], "r²SCAN+rVV10": [1.6, 3.7, 5.1], "optB88-vdW": [3.6, 5.4, 6.6], "RPBE": [7.8, 8.8, 9.5], "range": [6.2, 5.1, 4.4], "range_without_RPBE": [2.1, 1.7, 1.5]}}, "from_the_gas": {"about": "Of an ideal gas that is trapped at every collision, and then either leaves or takes this step, on 15 sites a nm². It assumes a free way to where the path begins, which may be a ready hole in the layer, so the real chance may be orders of magnitude lower.", "collisions_per_site_and_s_at_10_Pa": [12000.0, 11000.0, 10000.0], "log10_chance_per_collision_if_the_way_in_is_free": {"rev-vdW-DF2": [-7.8, -7.1, -6.7], "r²SCAN+rVV10": [-7.1, -6.6, -6.2], "optB88-vdW": [-7.3, -6.8, -6.4], "RPBE": [-21.9, -18.8, -16.6], "range": [14.8, 12.2, 10.4], "range_without_RPBE": [0.7, 0.5, 0.5]}}}, "in_rev-vdW-DF2": {"apart": {"CH3CH2OH*": "no bond to the slab", "CH3CHOH*": "C to 2 Mo; H to 1 Mo; O to 1 Mo", "H*": "H to 3 Mo"}, "along_the_path": {"before": {"eV_against_the_top_on_the_structures_mesh": -0.72, "parting_C5–H7_Å": 1.11, "bonded": "no bond to the slab"}, "top": {"eV_against_the_top_on_the_structures_mesh": 0.0, "parting_C5–H7_Å": 1.58, "bonded": "C to 1 Mo; H to 1 Mo; H to 2 Mo"}, "after": {"eV_against_the_top_on_the_structures_mesh": -0.41, "parting_C5–H7_Å": 2.35, "bonded": "C to 1 Mo; H to 1 Mo; H to 3 Mo"}}, "at_the_top": {"bonds_to_the_slab_Å": {"C5–Mo(s)": [2.25], "H6–Mo(s)": [2.01], "H7–Mo(s)": [1.84, 2.12]}, "own_bonds_Å": {"C1–H2": 1.1, "C1–H3": 1.1, "C1–H4": 1.09, "C1–C5": 1.5, "C5–H6": 1.2, "C5–O8": 1.38, "O8–H9": 1.0}, "bader_charge_e": -0.41, "bader_charges_e": {"C1": 0.03, "H2": 0.01, "H3": 0.01, "H4": 0.02, "C5": 0.34, "H6": -0.04, "H7": -0.18, "O8": -1.08, "H9": 0.49}, "work_function_eV": {"the_layer_alone": 3.07, "with_it": 3.15}, "wavenumbers_cm-1": "857i 120 136 169 194 218 259 424 474 507 650 900 915 1002 1024 1101 1238 1308 1342 1421 1426 1582 1894 2923 2974 3087 3116", "to_the_nearest_spectators_Å": ["H4–H(l) 1.95", "H3–H(l) 2.04", "H9–H(l) 2.10"], "structure_Å": "C1 0.00 0.00 3.23; H2 -0.72 0.29 4.01; H3 0.99 -0.02 3.71; H4 -0.24 -1.00 2.87; C5 -0.01 1.01 2.12; H6 -1.06 0.96 1.55; H7 1.27 0.72 1.24; O8 0.22 2.25 2.67; H9 0.30 2.86 1.88; Mo(s) 0.05 0.89 -0.13; Mo(s) 2.77 0.94 -0.23; H(l) -0.96 -2.81 2.87; H(l) 2.80 -0.49 2.89; H(l) 2.22 3.73 1.75"}}, "notes": ["CH3CH2OH* is bound differently on the clean face (O to 2 Mo), so the two faces' values are of unlike states.", "In RPBE the reactant lies above the free molecule at this structure, so barriers and rates from that state mean little there."], "run_times": ["a search for a fragment's layers with the learned potential PET-MAD (136 atoms): 2,316 s on 16 vCPUs (AMD EPYC).", "anneals by molecular dynamics, and relaxations with a learned potential, and not DFT (109 atoms): 113 s on one shared H100.", "relaxations with a learned potential, and not DFT (109 atoms): 2 s on one shared H100.", "rev-vdW-DF2 relaxation of a slab in our DFT code, 5 runs (109 atoms): 74 to 249 s each on 16 vCPUs (AMD EPYC, Intel Xeon).", "rev-vdW-DF2 single point on a slab in our DFT code, with a search for lower electronic states, 3 runs (109 to 118 atoms): 50 to 530 s each on 16 vCPUs (AMD EPYC, Intel Xeon).", "a search for a fragment's poses with the learned potential PET-MAD (73 atoms): 307 s on 16 vCPUs (AMD EPYC).", "a search for a step's saddles with the learned potential PET-MAD, 2 runs (73 to 118 atoms): 495 to 2,453 s each on 16 vCPUs (AMD EPYC, Intel Xeon).", "a search for a fragment's poses among spectators with the learned potential PET-MAD (118 atoms): 540 s on 16 vCPUs (Intel Xeon).", "rev-vdW-DF2 search for a saddle and its ends in our DFT code, with the learned potential PET-MAD choosing the steps (118 atoms): 1,487 s on 16 vCPUs (Intel Xeon).", "r²SCAN+rVV10 single point on a slab in our DFT code, with a search for lower electronic states, 2 runs (109 to 118 atoms): 133 to 373 s each on 16 vCPUs (AMD EPYC, Intel Xeon).", "optB88-vdW single point on a slab in our DFT code, with a search for lower electronic states, 2 runs (109 to 118 atoms): 53 to 197 s each on 16 vCPUs (AMD EPYC, Intel Xeon).", "RPBE single point on a slab in our DFT code, with a search for lower electronic states, 2 runs (109 to 118 atoms): 44 to 45 s each on 16 vCPUs (AMD EPYC).", "rev-vdW-DF2 force constants of an adsorbate by finite differences in our DFT code, 2 runs (118 atoms): 501 to 518 s each on 16 vCPUs (AMD EPYC, Intel Xeon)."]}